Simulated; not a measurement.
{"series": "On amorphous Al₂O₃ with 7.2 F per nm², GaL₃ hands one L to one Al atom, and leaves with one of the surface's halogen atoms", "what_changes": "the ligand L", "about": "These values are gathered from the members' own records, and the series may have further members that aren't given here. A pair of members is compared in the methods that have both. The methods disagree on it if two put it in opposite orders, each by more than any stated margin, and it's otherwise too close to tell if one is within that margin. Signs are counted likewise. A percentage is null where the mean size is within the margin. Agreement between methods doesn't show that they're right.", "quantities": [{"quantity": "the saddle's energy from the gas, in eV", "methods_and_checks": ["A model of a step in thermal atomic layer etching. Materials and reagents are varied systematically, so this pair needn't be a known or workable etch. A star marks what is bound to the surface. Each gas is the one written molecule, though some would condense or form dimers, as those of Al and Ga do strongly. Plane-wave PAW DFT on slabs in the DFT code, with no zero-point terms. A learned potential proposed the structures, r²SCAN+rVV10 converged them, and any other method is a single point on those. This sort missed our check against the temperatures at which chlorosilanes begin to exchange Cl for F on fluoride powders, which tests only an order. Over 14 cases, the path's highest point over the free reagent in r²SCAN+rVV10 put 16 of 22 like pairs (73%) in the measured order, where the mark was 75% and chance gives 50%. No other reagent or sort of surface was tested. Si(CH₃)₄, which doesn't react, lay above SiCl₄ on 5 of the 5 fluorides that have both values, where the mark was 5 of 6. No single step's measured barrier was found. RPBE has no dispersion term, so can put a state that dispersion binds, as it does a large adsorbed molecule, far too high. The methods' agreement is therefore also counted without it. A search with twice the effort and another seed led DFT to a highest saddle or a product over 0.1 eV lower in 8 of 28 repeated cases (by up to 1.19 eV), and to another sort of outcome in 3. On bare oxides alone, it found a lower one in 4 of 7. "], "members": [{"member": "CH₃", "note": "F* + Ga(CH₃)₃ → CH₃* + GaF(CH₃)₂. Ga goes to a terminal F of the same Al atom. The Ga–F bond is already made at the path's start, and its forming may have a barrier. In r²SCAN+rVV10 this path's own products lie 1.1 eV above the saddle. It's on the prepared surface, which can rebuild to a lower form. Its own record lists a doubt. Its saddle is very loose, or another motion's.", "r²SCAN+rVV10": -0.56, "HSE06-D3(BJ)": -0.54, "rev-vdW-DF2": -0.36, "RPBE": 0.46, "ωB97M-V": -0.53}, {"member": "Cl", "note": "F* + GaCl₃ → Cl* + GaFCl₂. Ga goes to a terminal F of the same Al atom. The Ga–F bond is already made at the path's start, and its forming may have a barrier. In r²SCAN+rVV10 this path's own products lie 1.1 eV above the saddle. No path was converged up to one of its minima, so a higher saddle may lie there. In r²SCAN+rVV10 another proposed path, which wasn't followed, has a saddle 0.3 eV lower. It's on the prepared surface, which can rebuild to a lower form. Its own record lists a doubt.", "r²SCAN+rVV10": -0.5, "HSE06-D3(BJ)": -0.49, "rev-vdW-DF2": -0.22, "RPBE": 0.59, "ωB97M-V": -0.48}, {"member": "NMe₂", "note": "No reliable value was found."}], "agreement": {"margin": 0.03, "all methods but RPBE": {"on_each_member's_sign": {"agree": 2, "disagree": 0}, "on_each_pair's_order": {"agree": 1, "disagree": 0}}, "all methods": {"on_each_member's_sign": {"agree": 0, "disagree": 2}, "on_each_pair's_order": {"agree": 1, "disagree": 0}}, "HSE06-D3(BJ) against r²SCAN+rVV10": {"on_each_member's_sign": {"agree": 2, "disagree": 0}, "on_each_pair's_order": {"agree": 1, "disagree": 0}, "mean_difference": 0.015, "mean_absolute_difference_as_percent_of_the_mean_size": 2.8, "mean_absolute_difference_in_changes_between_members_as_percent_of_their_mean_size": 16.7}, "rev-vdW-DF2 against r²SCAN+rVV10": {"on_each_member's_sign": {"agree": 2, "disagree": 0}, "on_each_pair's_order": {"agree": 1, "disagree": 0}, "mean_difference": 0.24, "mean_absolute_difference_as_percent_of_the_mean_size": 45.3, "mean_absolute_difference_in_changes_between_members_as_percent_of_their_mean_size": 133.3}, "ωB97M-V against r²SCAN+rVV10": {"on_each_member's_sign": {"agree": 2, "disagree": 0}, "on_each_pair's_order": {"agree": 1, "disagree": 0}, "mean_difference": 0.025, "mean_absolute_difference_as_percent_of_the_mean_size": 4.7, "mean_absolute_difference_in_changes_between_members_as_percent_of_their_mean_size": 16.7}, "RPBE against r²SCAN+rVV10": {"on_each_member's_sign": {"agree": 0, "disagree": 2}, "on_each_pair's_order": {"agree": 1, "disagree": 0}, "mean_difference": 1.05, "mean_absolute_difference_as_percent_of_the_mean_size": 199.1, "mean_absolute_difference_in_changes_between_members_as_percent_of_their_mean_size": 116.7}}}, {"quantity": "the reaction energy, in eV", "methods_and_checks": ["A model of a step in thermal atomic layer etching. Materials and reagents are varied systematically, so this pair needn't be a known or workable etch. A star marks what is bound to the surface. Each gas is the one written molecule, though some would condense or form dimers, as those of Al and Ga do strongly. Plane-wave PAW DFT on slabs in the DFT code, with no zero-point terms. A learned potential proposed the structures, r²SCAN+rVV10 converged them, and any other method is a single point on those. This sort missed our check against the temperatures at which chlorosilanes begin to exchange Cl for F on fluoride powders, which tests only an order. Over 14 cases, the path's highest point over the free reagent in r²SCAN+rVV10 put 16 of 22 like pairs (73%) in the measured order, where the mark was 75% and chance gives 50%. No other reagent or sort of surface was tested. Si(CH₃)₄, which doesn't react, lay above SiCl₄ on 5 of the 5 fluorides that have both values, where the mark was 5 of 6. No single step's measured barrier was found. RPBE has no dispersion term, so can put a state that dispersion binds, as it does a large adsorbed molecule, far too high. The methods' agreement is therefore also counted without it. A search with twice the effort and another seed led DFT to a highest saddle or a product over 0.1 eV lower in 8 of 28 repeated cases (by up to 1.19 eV), and to another sort of outcome in 3. On bare oxides alone, it found a lower one in 4 of 7. "], "members": [{"member": "CH₃", "note": "F* + Ga(CH₃)₃ → CH₃* + GaF(CH₃)₂. It's on the prepared surface, which can rebuild to a lower form. The surface after is in the lowest form that was found with the ligand on that atom, and not the path's own. In that form the metal atom has moved by 2.9 Å, and the value includes that. Its own record lists a doubt.", "r²SCAN+rVV10": 0.41, "rev-vdW-DF2": 0.19, "RPBE": 0.02, "HSE06-D3(BJ)": 0.43, "ωB97M-V": 0.3}, {"member": "Cl", "note": "F* + GaCl₃ → Cl* + GaFCl₂. It's on the prepared surface, which can rebuild to a lower form. Its own record lists a doubt.", "r²SCAN+rVV10": 0.58, "HSE06-D3(BJ)": 0.55, "rev-vdW-DF2": 0.58, "RPBE": 0.62, "ωB97M-V": 0.57}, {"member": "NMe₂", "note": "F* + Ga(NMe₂)₃ → NMe₂* + GaF(NMe₂)₂. NMe₂ is dimethylamide. It's on the prepared surface, which can rebuild to a lower form. The surface after is in the lowest form that was found with the ligand on that atom, and not the path's own. In that form the metal atom has moved by 3.0 Å, and the value includes that. Its own record lists a doubt.", "r²SCAN+rVV10": -0.15, "rev-vdW-DF2": -0.35, "RPBE": -0.32, "HSE06-D3(BJ)": -0.19, "ωB97M-V": -0.32}], "agreement": {"margin": 0.03, "all methods but RPBE": {"on_each_member's_sign": {"agree": 3, "disagree": 0}, "on_each_pair's_order": {"agree": 3, "disagree": 0}}, "all methods": {"on_each_member's_sign": {"agree": 2, "disagree": 0, "too_close_to_tell": 1}, "on_each_pair's_order": {"agree": 3, "disagree": 0}}, "rev-vdW-DF2 against r²SCAN+rVV10": {"on_each_member's_sign": {"agree": 3, "disagree": 0}, "on_each_pair's_order": {"agree": 3, "disagree": 0}, "mean_difference": -0.14, "mean_absolute_difference_as_percent_of_the_mean_size": 36.8, "mean_absolute_difference_in_changes_between_members_as_percent_of_their_mean_size": 30.1}, "HSE06-D3(BJ) against r²SCAN+rVV10": {"on_each_member's_sign": {"agree": 3, "disagree": 0}, "on_each_pair's_order": {"agree": 3, "disagree": 0}, "mean_difference": -0.0167, "mean_absolute_difference_as_percent_of_the_mean_size": 7.9, "mean_absolute_difference_in_changes_between_members_as_percent_of_their_mean_size": 8.2}, "ωB97M-V against r²SCAN+rVV10": {"on_each_member's_sign": {"agree": 3, "disagree": 0}, "on_each_pair's_order": {"agree": 3, "disagree": 0}, "mean_difference": -0.0967, "mean_absolute_difference_as_percent_of_the_mean_size": 25.4, "mean_absolute_difference_in_changes_between_members_as_percent_of_their_mean_size": 21.9}, "RPBE against r²SCAN+rVV10": {"on_each_member's_sign": {"agree": 2, "disagree": 0, "too_close_to_tell": 1}, "on_each_pair's_order": {"agree": 3, "disagree": 0}, "mean_difference": -0.173, "mean_absolute_difference_as_percent_of_the_mean_size": 52.6, "mean_absolute_difference_in_changes_between_members_as_percent_of_their_mean_size": 58.9}}}]}